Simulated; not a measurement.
{"formula": "Ag3AsS4", "space_group": "Pmn2_1", "property": "band gap's change with temperature", "method": {"name": "the non-adiabatic theory of Allen, Heine and Cardona, with r²SCAN's electrons and harmonic phonons from displaced atoms in a supercell", "program": "VASP 6.6.1, with our DFT code for the Born charges and the electronic permittivity; UPET 0.3.1 for the learned potentials; phonopy 4.13.0 to test the phonons; and our own scripts for the force constants, the longest polar waves and Fröhlich's estimate", "known_error": "In our tests on tetrahedral group IV, III–V and II–VI semiconductors, 12 slopes near 300 K were typically 12% off measurement, mostly too gentle, and 15 zero-point shifts 40% off (most against the values in Miglio et al., arXiv:2011.12765), mostly too large in size, but other crystals may err far more: in LiH the method missed nearly all of the gap's measured fall from 0 to 300 K."}, "notes": ["The phonons were calculated in one supercell, of 64 atoms and with one wave vector for its electrons, and interpolated to a mesh of 10×12×12, with a correction for longer polar waves.", "The interpolation has the atoms' dipoles but not their quadrupoles, which overstates the piezoelectric coupling to sound, and can steepen the gap's fall by a few hundredths of a meV/K.", "Each shift, and each change of the cell, is from the static crystal, whose atoms are at rest. A band edge's shift is positive upward in energy. The edges' wave vectors are the ground state's, and a real or warm crystal may order its valleys otherwise. Excitons, spin–orbit coupling and the phonons' anharmonicity are left out.", "The real gap of some compounds of Ag widens with warming. If this is such a crystal, even the slope's sign may be wrong. After our tests, and with our DFT code, this method gave PbTe +0.03 meV/K in all and −0.08 at a fixed lattice, against a measured +0.3 to +0.5 (quoted in arXiv:1809.02643).", "Fröhlich's binding, αħω, is what the field of the polar phonons alone would give a carrier at its band edge, and is only for comparison. Its mass is the square of the mean of √m over directions and over the edge's bands, a polar phonon's energy from the edge.", "The remaining notes are on the crystal's structure and ground state.", "r²SCAN puts Cu's and Ag's filled d levels too high, so such a compound's gap is typically 0.6 to 1.1 eV too narrow, and can close."], "caution": "Some of these results are doubtful; see the notes after them.", "values": {"slope_at_300_K_meV_per_K": null, "zero_point_shift_meV": null, "shift_at_300_K_meV": null}, "structure": {"cell": {"a": 7.818, "b": 6.987, "c": 6.613}, "sites": [["Ag", "2a", 0, 0.1499, 0], ["Ag", "4b", 0.2326, 0.3091, 0.4593], ["As", "2a", 0, 0.8141, 0.4786], ["S", "2a", 0, 0.1026, 0.6098], ["S", "2a", 0, 0.8133, 0.1478], ["S", "4b", 0.2293, 0.6589, 0.5833]], "relaxed_in": "r²SCAN", "starting_structure": "a measured one from the Crystallography Open Database"}, "ground_state": {"method": "r²SCAN", "program": "our DFT code", "energy_above_hull_meV_per_atom": 0, "band_gap_eV": 0.85, "magnetic_order": "none"}, "notes_on_the_results": {"notes": ["No value is given.", "In r²SCAN a phonon branch is imaginary or nearly so between the wave vectors that were calculated.", "Either the crystal is close to a distortion or the interpolation fails, and harmonic averages can't be trusted.", "The run's numbers follow all the same, and may be far off.", "At a fixed lattice, zero-point motion moves the valence edge (at Γ) by +34 meV and the conduction edge (at Γ) by −44, and so the gap by −78.", "At 300 K these are +38, −45 and −83 meV.", "For comparison, the long-range field of polar phonons alone would bind a hole by 20 meV (α = 0.87, with ⟨√m⟩² = 0.95 electron masses), and an electron by 9 meV (α = 0.37, with ⟨√m⟩² = 0.17 electron masses).", "That is Fröhlich's αħω, with ε∞ = 7.5, ε₀ = 10.1 and a mean polar phonon of 24 meV.", "The phonons' mean energy is 21 meV.", "The atoms' root mean square displacements along one axis at 0 and 300 K are, in pm: S 5.8 and 16.0; As 4.2 and 11.4; Ag 6.1 and 23.7.", "The thermal expansion is left out, since in the learned potential PET-OMAD, which relaxes the structure in place of DFT, some modes change so steeply with strain that the approximation fails by 300 K, as it does near a soft mode or in a very anharmonic crystal.", "Taken at face value it gives a mean linear coefficient of 4.9 × 10⁻⁶/K.", "Without the expansion there are no totals.", "At a fixed lattice, the gap changes by −0.138 meV/K near 300 K.", "None of these shifts is settled.", "Halving that mesh moves the shifts at 0 and 300 K by 10 and 0 meV, and the slope by 0.05 meV/K.", "Some phonons come out imaginary or next to zero from the interpolation, and the imaginary ones are left out.", "Ag moves so far that anharmonicity, which is left out, probably matters at 300 K.", "In VASP's runs for the vibrations, the gap between the wave vectors of the ground state's edges is 0.85 eV before any shift."]}, "run_times": {"this_property": ["Our DFT code, r²SCAN single point (16 atoms, 72 k-points): 51 s on 4 vCPUs (Intel Xeon).", "Our DFT code, r²SCAN DFPT permittivity and Born charges with their ground state (16 atoms, 72 k-points, 1,200-point k-mesh for the field's response in a reduced basis): 11 min on 16 vCPUs (AMD EPYC).", "The learned potential PET-OMAD, relaxation, and quasi-harmonic phonons in supercells (16-atom unit cell): 3.8 min on 4 vCPUs (AMD EPYC).", "Our DFT code, r²SCAN single point with band energies, 3 runs (16 atoms, 72 k-points, bands at 4 k-points): 36 to 49 s each on 4 vCPUs (Intel Xeon), summing to 2.2 min."]}}